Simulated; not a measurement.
{"formula": "Ba2V2O7", "space_group": "C2/m", "property": "relaxed structure and formation energy", "method": {"name": "r²SCAN", "program": "dft", "known_error": "On oxides and halides in our tests, it missed measured formation enthalpies by 0.07 eV per atom and volumes by 1% on average. Its competing phases and elements may have used any of our builds. Put on one zero, their energies agreed within 0.13 meV per atom in nine of ten, but about one magnetic run in fifty ended in another state."}, "notes": ["A learned potential took the relaxation's first steps, and DFT finished it. No distortion of lower symmetry was looked for, except any that an order of spins or orbitals brings, so the crystal may be unstable against one.", "The hull is built from a list of measured and predicted phases of these elements, in the same method. Most of those were relaxed by a learned potential and then loosely by DFT, which in a few left the potential's cell as it was.", "In our tests the cohesive energies of 22 transition metals missed by 0.4 eV per atom on average, and a compound carries its elements' errors in proportion.", "A label such as O1 counts that element's sites, in the structure's order.", "The formation energy is relative to bcc Ba, bcc V and O₂ molecules.", "In our tests on thirteen oxides of pentavalent V, the gap in r²SCAN was from 13% narrower than the measured one to 30% wider, and more often wider."], "structure": {"cell": {"a": 8.005, "b": 10.128, "c": 5.053, "beta": 99.84}, "sites": [["Ba", "4g", 0, 0.2951, 0], ["V", "4i", 0.2138, 0, 0.43], ["O", "2c", 0, 0, 0.5], ["O", "4i", 0.3537, 0, 0.7186], ["O", "8j", 0.2426, 0.1368, 0.2519]], "relaxed_in": "r²SCAN", "before_relaxation": {"source": "a calculated one from the Alexandria database", "space_group": "C2/m", "cell": {"a": 8.092, "b": 10.349, "c": 5.173, "beta": 100.41}, "sites": [["Ba", "4g", 0, 0.2991, 0], ["V", "4i", 0.2123, 0, 0.4242], ["O", "2c", 0, 0, 0.5], ["O", "4i", 0.357, 0, 0.7105], ["O", "8j", 0.2389, 0.1368, 0.2449]]}}, "values": {"formation_energy_eV_per_atom": -2.985, "energy_above_hull_meV_per_atom": 64, "cohesive_energy_eV_per_atom": 6.01, "band_gap_eV": 3.71, "gap_is_direct": false, "least_direct_gap_eV": 3.8, "density_g_per_cm3": 4.02, "volume_Å3_per_atom": 18.35, "magnetic_order": "none", "dimensions_of_bonding": 3, "is_polar": false, "nearest_neighbours_Å": {"V–O": 1.68, "Ba–O": 2.67}, "neighbours": {"Ba": "6 O (4 at 2.67 and 2 at 2.69 Å)", "V": "4 O (1 at 1.68, 2 at 1.69 and 1 at 1.81 Å) [VO₄ tetrahedron]", "O1": "2 V at 1.81 Å (180° apart)", "O2": "1 V at 1.68 Å and 2 Ba at 2.67 Å", "O3": "1 V at 1.69 Å and 2 Ba at 2.67 and 2.69 Å"}, "shortest_distances_of_other_pairs_Å": {"V–V": 3.61, "Ba–V": 3.91}, "lowest_mixture_of_other_formulas": [{"formula": "Ba3V4O13", "space_group": "C2/c", "share_of_atoms": 0.606, "formation_energy_eV_per_atom": -2.955, "structure_is_from": "the Materials Project"}, {"formula": "Ba3V2O8", "space_group": "R-3m", "share_of_atoms": 0.394, "formation_energy_eV_per_atom": -3.145, "structure_is_from": "the Materials Project"}], "energy_above_that_mixture_meV_per_atom": 45}, "measured": ["Measured on Ba2V2O7 (P-1): band gap 3.09 eV (powder, UV-visible absorption edge)."], "notes_on_the_results": {"notes": ["Through its 6 O, Ba shares edges with 3 Ba, and corners with 6 V. Through its 4 O, V shares corners with 6 Ba and 1 V (V–O–V 180°).", "The crystal lies 64 meV per atom above another structure of this formula, one from the Materials Project in space group P-1. That structure has a formation energy of −3.049 eV per atom and 16.4 Å³ per atom, and is listed with 44 atoms in its primitive cell. On its own mesh of k-points, that structure's gap is 3.9 eV in r²SCAN.", "No moments survive from a start with parallel spins.", "The band gap is indirect, from the zone-boundary point k = (0, 0, 0.5) to a point near k = (0.42, 0, 0.01). The least direct gap lies at the zone-boundary point k = (0, 1, 0.5). Here k is in the reciprocal axes of the conventional cell."]}, "run_times": {"relaxation_and_ground_state": ["The learned potential PET-OMat, first guess at the structure, which DFT may not use (11 atoms): 13 s on 4 vCPUs (AMD EPYC).", "r²SCAN single point, 2 runs (11 atoms): 12 s (48 k-points, spin-polarised) and 16 s (200 k-points) on 4 vCPUs (AMD EPYC).", "r²SCAN relaxation (11 atoms, 48 k-points, 7 steps): 13 s on 4 vCPUs (AMD EPYC).", "r²SCAN single point with band energies, 2 runs (11 atoms, 48 k-points): 13 s (bands at 29 k-points) and 15 s (bands at 85 k-points) on 4 vCPUs (AMD EPYC).", "Together these used 5.5 vCPU-minutes."]}}